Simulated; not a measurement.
{"formula": "LaCuOTe", "space_group": "P4/nmm", "property": "electronic permittivity and Born charges", "method": {"name": "HSE06 perturbation theory, with the ions held, on the structure from r²SCAN", "program": "dft", "known_error": "In our tests of HSE06 on 19 crystals without moments, the electronic permittivity was typically 2% from the measured one, and at worst 35% too low."}, "notes": ["Those differ slightly, which adds to the error of any difference between the runs, and can by itself fail a check.", "The indices and the reflectance, at normal incidence, hold well below the gap and above the vibrations, and the polarisability is by Clausius and Mossotti's relation. A single permittivity is a mean over directions, and the single index and the reflectance follow from the mean electronic permittivity. The principal indices are listed lowest first, and the birefringence is their spread.", "Tensors have x along a and y in the plane of a and b, and a Born tensor is that of the atom at its site's listed position, with a row for each direction of the field.", "The structure's stability wasn't tested in HSE06.", "The values leave out spin–orbit coupling.", "The remaining notes are on the crystal's structure and ground state.", "r²SCAN puts Cu's and Ag's filled d levels too high, so such a compound's gap is typically 0.6 to 1.1 eV too narrow, and can close.", "With spin–orbit coupling a gap in r²SCAN is usually too narrow, so it needn't be nearer the real one than the gap without."], "caution": "Some of these results are doubtful; see the notes after them.", "structure": {"origin_choice": 2, "cell": {"a": 4.178, "c": 9.376}, "sites": [["La", "2c", 0.25, 0.25, 0.3737], ["Cu", "2a", 0.75, 0.25, 0], ["O", "2b", 0.75, 0.25, 0.5], ["Te", "2c", 0.25, 0.25, 0.8266]], "relaxed_in": "r²SCAN", "starting_structure": "a calculated one from the Materials Project"}, "values": {"electronic_permittivity": 7.23, "refractive_index": 2.69, "principal_refractive_indices": [2.562, 2.75, 2.75], "birefringence": 0.188, "reflectance_below_the_gap": 0.21, "electronic_polarisability_Å3_per_formula_unit": 13.2, "electronic_permittivity_tensor": [[7.56, 0, 0], [0, 7.56, 0], [0, 0, 6.56]], "born_charges_e": [{"site": "La", "mean": 4.72, "tensor": [[4.6, 0, 0], [0, 4.6, 0], [0, 0, 4.98]]}, {"site": "Cu", "mean": 0.8, "tensor": [[0.91, 0, 0], [0, 0.91, 0], [0, 0, 0.59]]}, {"site": "O", "mean": -3.36, "tensor": [[-3.16, 0, 0], [0, -3.16, 0], [0, 0, -3.77]]}, {"site": "Te", "mean": -2.17, "tensor": [[-2.35, 0, 0], [0, -2.35, 0], [0, 0, -1.8]]}]}, "ground_state": {"method": "r²SCAN", "program": "dft", "energy_above_hull_meV_per_atom": 9, "magnetic_order": "none"}, "notes_on_the_results": {"notes": ["Where the gap without exact exchange is narrow or closed, as it is here, HSE06's electronic permittivity can be far off."]}, "run_times": {"this_property": ["HSE06 single point (8 atoms, 64 k-points): 19 s on 16 vCPUs (AMD EPYC).", "HSE06 DFPT permittivity and Born charges with their ground state (8 atoms, 64 k-points): 7.1 min on 16 vCPUs (AMD EPYC).", "HSE06 DFPT permittivity and Born charges with their ground state (8 atoms, 216 k-points, 288-point k-mesh for the field's response in a reduced basis, 3×3×3 k-mesh for the exact exchange in that response): 27 min on 32 vCPUs (AMD EPYC).", "r²SCAN DFPT permittivity and Born charges with their ground state (8 atoms, 64 k-points): 65 s on 4 vCPUs (AMD EPYC).", "r²SCAN DFPT permittivity and Born charges with their ground state (8 atoms, 128 k-points, 432-point k-mesh for the density and further k-points of its own for the field's response): 49 s on 16 vCPUs (AMD EPYC).", "Together these used 16 vCPU-hours."]}}